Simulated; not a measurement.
{"material": "amorphous B₂Hf₂O₇ on SiGe₃", "family": "amorphous insulators on silicon, germanium and other cubic channels", "design": {"channel": "SiGe3", "host": "Hf", "guest": "B", "share": 0.5, "nitrogen": 0}, "what": "one periodic stack of amorphous B₂Hf₂O₇ and SiGe₃(001), with two interfaces", "formula": "Hf24B24Ge64O100Si24", "method": "A stack is periodic, with two abrupt interfaces on SiGe₃(001), and has no native oxide, interlayer, hydrogen or fixed charge. The insulator has just enough extra anions to take the electrons of the faces' cut bonds. The channel is an unstrained, ordered cell of eight atoms, and not a random alloy. The insulator was melted and quenched between the faces by the learned potential PET-MAD, with every mass set to 25 u, under restraints that keep the channel whole, its back bonds free of anions, the anions apart and the film unpolarised. Then r²SCAN relaxed it for up to about eight steps at one k-point, with the channel's inner planes held, and lined up the two sides by the potentials at their atoms. The insulator's edges are medians over 6 cells of the glass alone, which PET-MAD quenched and r²SCAN relaxed. They are from PBE0 with 1/ε∞ of exact exchange, in one snapshot of PET-MAD's zero-point and 300 K vibrations. The channel's edges are HSE06's at r²SCAN's lattice, with the valence edge raised as spin–orbit coupling raises r²SCAN's. The code is our DFT code, but for the channel's lattice and spin–orbit shift and the glass's ε∞, which are VASP's.", "check_against_measurements": {"summary": "This method failed its check, against internal photoemission from one group on 12 channels and photoemission from seven groups on silicon. Between channels, a change in the insulator's conduction edge over the channel's valence edge was 0.68 eV off (root mean square), where 0.5 was allowed and predicting no change gives 0.70. A change of insulator was 0.69 eV off for electrons, against 0.64, and 0.87 for holes, against 0.92. Without silica, both were about twice as far off as predicting no change. Against internal photoemission, the conduction edges of insulators other than silica lay 0.5 eV too low on silicon, on average, and 0.5 eV too high on germanium. Barriers for holes were 0.7 eV too high on average, and Al₂O₃'s and HfO₂'s on silicon 0.9 to 2.3 eV too high. Nine of the alloy channels weren't compared, SiGe among them. The channel's gap, which the barrier for electrons subtracts, is unchecked, as are the density, the permittivity and the bonds.", "properties": {}}, "caveats": ["The potential feels no long-range field, and it sets where the ions near the interface end up, and so the interface's dipole. Melting eight pairs again in r²SCAN moved their mean barriers by up to 0.7 eV, and the standard errors leave that out.", "A stack has a gap if r²SCAN gives it over 0.3 eV at its one k-point. The others are averaged in, and the mean is unsound if they are the majority.", "By our own rule, a cell is partly crystallised if its cations' strongest Bragg peak is over half a perfect crystal's. Glassy ones have 0.15 to 0.4 of it, and some lie between.", "The hybrid's gaps of these glasses can miss those of real films by about 2 eV either way. Silica's is 9.9 eV against a measured 8.9 (Afanas'ev and Stesmans, 2000)."], "this_stack": {"electron_barrier_ev": 2.308, "hole_barrier_ev": 4.197, "r2scan_gap_at_one_k_point_ev": 1.159}, "mean_of_all_stacks": {"electron_barrier_ev": 2.792, "hole_barrier_ev": 3.714, "percent_with_a_gap": 90.0}, "partly_crystallised": false, "strongest_bragg_peak_of_the_cations": 0.153, "mean_atom_of_the_channel_faces": {"bonds_to_insulator_anions": 2.0, "bonds_to_insulator_cations": 0.0, "bonds_along_the_face": 0.0, "share_with_under_four_bonds": 0.0}, "largest_force_left_ev_angstrom": 0.081, "quench_ps": 14.1, "structure_from_learned_potential": {"lattice_angstrom": [[11.229, 0.0, 0.0], [0.0, 11.229, 0.0], [0.0, 0.0, 32.152]], "sites_fractional": [["Ge", 0.9582, 0.955, 0.4357], ["Ge", 0.2572, 0.2365, 0.4333], ["Ge", 0.015, 0.512, 0.4322], ["Ge", 0.2188, 0.7383, 0.4464], ["Ge", 0.5314, 0.0092, 0.4339], ["Ge", 0.729, 0.2348, 0.4351], ["Ge", 0.5555, 0.5368, 0.4399], ["Ge", 0.7565, 0.7527, 0.4239], ["Ge", 0.3819, 0.1137, 0.3907], ["Ge", 0.3788, 0.6267, 0.4021], ["Ge", 0.8685, 0.1171, 0.3936], ["Ge", 0.8831, 0.6209, 0.3861], ["Si", 0.1302, 0.3695, 0.3929], ["Si", 0.12, 0.8706, 0.3947], ["Si", 0.631, 0.3824, 0.3923], ["Si", 0.6295, 0.8796, 0.3859], ["Si", 0.2463, 0.9941, 0.3511], ["Si", 0.2538, 0.5009, 0.3531], ["Si", 0.7513, 0.0021, 0.3468], ["Si", 0.7512, 0.497, 0.348], ["Ge", 0.9997, 0.2476, 0.3512], ["Ge", 0.0061, 0.7533, 0.3473], ["Ge", 0.5024, 0.2542, 0.3502], ["Ge", 0.4943, 0.749, 0.351], ["Ge", 0.1264, 0.1236, 0.3056], ["Ge", 0.3736, 0.3764, 0.3056], ["Ge", 0.1264, 0.6236, 0.3056], ["Ge", 0.3736, 0.8764, 0.3056], ["Ge", 0.6264, 0.1236, 0.3056], ["Ge", 0.8736, 0.3764, 0.3056], ["Ge", 0.6264, 0.6236, 0.3056], ["Ge", 0.8736, 0.8764, 0.3056], ["Ge", 0.0014, 0.9986, 0.261], ["Ge", 0.2486, 0.2514, 0.261], ["Ge", 0.0014, 0.4986, 0.261], ["Ge", 0.2486, 0.7514, 0.261], ["Ge", 0.5014, 0.9986, 0.261], ["Ge", 0.7486, 0.2514, 0.261], ["Ge", 0.5014, 0.4986, 0.261], ["Ge", 0.7486, 0.7514, 0.261], ["Ge", 0.3736, 0.1236, 0.2173], ["Ge", 0.3736, 0.6236, 0.2173], ["Ge", 0.8736, 0.1236, 0.2173], ["Ge", 0.8736, 0.6236, 0.2173], ["Si", 0.1264, 0.3764, 0.2173], ["Si", 0.1264, 0.8764, 0.2173], ["Si", 0.6264, 0.3764, 0.2173], ["Si", 0.6264, 0.8764, 0.2173], ["Si", 0.2486, 0.9986, 0.1746], ["Si", 0.2486, 0.4986, 0.1746], ["Si", 0.7486, 0.9986, 0.1746], ["Si", 0.7486, 0.4986, 0.1746], ["Ge", 0.0014, 0.2514, 0.1746], ["Ge", 0.0014, 0.7514, 0.1746], ["Ge", 0.5014, 0.2514, 0.1746], ["Ge", 0.5014, 0.7514, 0.1746], ["Ge", 0.1264, 0.1236, 0.131], ["Ge", 0.3736, 0.3764, 0.131], ["Ge", 0.1264, 0.6236, 0.131], ["Ge", 0.3736, 0.8764, 0.131], ["Ge", 0.6264, 0.1236, 0.131], ["Ge", 0.8736, 0.3764, 0.131], ["Ge", 0.6264, 0.6236, 0.131], ["Ge", 0.8736, 0.8764, 0.131], ["Ge", 0.0074, 0.9974, 0.0866], ["Ge", 0.2487, 0.25, 0.0852], ["Ge", 0.0028, 0.5017, 0.085], ["Ge", 0.2504, 0.7457, 0.0851], ["Ge", 0.5048, 0.9943, 0.0869], ["Ge", 0.7538, 0.2438, 0.0875], ["Ge", 0.5055, 0.4941, 0.0845], ["Ge", 0.7486, 0.7453, 0.0856], ["Ge", 0.3675, 0.107, 0.0451], ["Ge", 0.3736, 0.6134, 0.0409], ["Ge", 0.8801, 0.1203, 0.0442], ["Ge", 0.8682, 0.6182, 0.0398], ["Si", 0.1324, 0.3829, 0.0418], ["Si", 0.1255, 0.8727, 0.0424], ["Si", 0.6334, 0.3618, 0.0437], ["Si", 0.6261, 0.8692, 0.0427], ["Si", 0.2716, 0.9653, 0.9993], ["Si", 0.2386, 0.5109, 0.9945], ["Si", 0.7662, 0.9818, 0.0052], ["Si", 0.7724, 0.4596, 0.0003], ["Ge", 0.9903, 0.2683, 0.0025], ["Ge", 0.9668, 0.7812, 0.0004], ["Ge", 0.489, 0.2408, 0.0041], ["Ge", 0.4816, 0.7583, 0.9982], ["O", 0.8571, 0.8441, 0.4545], ["O", 0.6902, 0.0665, 0.9737], ["O", 0.8123, 0.7894, 0.5843], ["B", 0.1319, 0.7137, 0.8133], ["Hf", 0.9908, 0.1896, 0.6933], ["O", 0.4693, 0.4074, 0.9152], ["O", 0.1852, 0.1281, 0.5527], ["O", 0.5532, 0.9624, 0.9305], ["O", 0.325, 0.17, 0.6261], ["O", 0.2047, 0.1113, 0.4666], ["B", 0.557, 0.7411, 0.8152], ["O", 0.2939, 0.8361, 0.8748], ["Hf", 0.5618, 0.9493, 0.675], ["O", 0.3238, 0.6498, 0.6676], ["Hf", 0.3232, 0.2031, 0.525], ["O", 0.1386, 0.6164, 0.9859], ["B", 0.3577, 0.3803, 0.9422], ["O", 0.7164, 0.4336, 0.7488], ["O", 0.5129, 0.1613, 0.9537], ["O", 0.1151, 0.0013, 0.8809], ["O", 0.6014, 0.4308, 0.8264], ["O", 0.5243, 0.3244, 0.7226], ["O", 0.1868, 0.8085, 0.7962], ["O", 0.6651, 0.6529, 0.5489], ["O", 0.643, 0.1981, 0.8874], ["Hf", 0.3459, 0.7339, 0.6077], ["O", 0.8021, 0.0864, 0.6049], ["O", 0.5236, 0.7515, 0.854], ["Hf", 0.4948, 0.5511, 0.5447], ["O", 0.9368, 0.4816, 0.4767], ["O", 0.8033, 0.059, 0.8783], ["O", 0.8585, 0.8899, 0.9835], ["O", 0.0264, 0.9391, 0.5893], ["O", 0.4841, 0.8324, 0.6328], ["O", 0.0408, 0.0862, 0.74], ["Hf", 0.6936, 0.2988, 0.7003], ["O", 0.9086, 0.1989, 0.5553], ["B", 0.6916, 0.5053, 0.8381], ["O", 0.0244, 0.0072, 0.483], ["O", 0.3257, 0.5384, 0.5215], ["O", 0.1918, 0.6697, 0.5775], ["O", 0.4358, 0.332, 0.6432], ["O", 0.7828, 0.5337, 0.8109], ["O", 0.1132, 0.6236, 0.6796], ["O", 0.3653, 0.0742, 0.8865], ["O", 0.088, 0.124, 0.6495], ["Hf", 0.5228, 0.4414, 0.7717], ["O", 0.2161, 0.7021, 0.924], ["B", 0.6892, 0.0937, 0.8739], ["O", 0.8955, 0.1223, 0.7948], ["O", 0.08, 0.3442, 0.6991], ["O", 0.8304, 0.2408, 0.6572], ["Hf", 0.1577, 0.5575, 0.5251], ["B", 0.218, 0.743, 0.8843], ["O", 0.6929, 0.5095, 0.9624], ["B", 0.3759, 0.2737, 0.6108], ["O", 0.6894, 0.1672, 0.7837], ["O", 0.7086, 0.2517, 0.5743], ["O", 0.2159, 0.1317, 0.8104], ["Hf", 0.5761, 0.5524, 0.9214], ["B", 0.0836, 0.1148, 0.4771], ["O", 0.4234, 0.1257, 0.7497], ["B", 0.5855, 0.0591, 0.9521], ["O", 0.0374, 0.9851, 0.8065], ["B", 0.8027, 0.1736, 0.7716], ["B", 0.6999, 0.5424, 0.6405], ["O", 0.5158, 0.6987, 0.948], ["O", 0.4595, 0.7295, 0.5608], ["O", 0.9777, 0.78, 0.6597], ["Hf", 0.8842, 0.896, 0.6273], ["O", 0.0567, 0.6329, 0.7933], ["B", 0.997, 0.0606, 0.777], ["Hf", 0.1745, 0.1532, 0.9172], ["O", 0.5865, 0.9362, 0.5499], ["O", 0.0644, 0.2159, 0.9591], ["O", 0.9075, 0.5305, 0.7526], ["O", 0.659, 0.6564, 0.4511], ["O", 0.54, 0.4834, 0.4892], ["B", 0.8233, 0.1233, 0.6447], ["O", 0.699, 0.8948, 0.6399], ["Hf", 0.4202, 0.1845, 0.6871], ["B", 0.025, 0.7068, 0.689], ["O", 0.1323, 0.6015, 0.4582], ["O", 0.5591, 0.7711, 0.726], ["O", 0.8077, 0.5579, 0.6233], ["Hf", 0.9674, 0.0813, 0.858], ["Hf", 0.465, 0.2242, 0.8876], ["O", 0.6012, 0.1411, 0.6783], ["O", 0.4595, 0.2142, 0.8232], ["B", 0.6045, 0.8532, 0.7543], ["O", 0.6081, 0.6234, 0.6379], ["O", 0.6117, 0.9645, 0.7396], ["Hf", 0.8306, 0.6129, 0.5645], ["O", 0.9926, 0.6738, 0.5415], ["B", 0.5144, 0.9824, 0.52], ["O", 0.8343, 0.2253, 0.7347], ["B", 0.9854, 0.6252, 0.7594], ["Hf", 0.9363, 0.3291, 0.5129], ["Hf", 0.4612, 0.9164, 0.8792], ["O", 0.2213, 0.0324, 0.9598], ["O", 0.3695, 0.8664, 0.9853], ["O", 0.6611, 0.4391, 0.662], ["O", 0.9847, 0.7116, 0.7289], ["O", 0.3331, 0.3051, 0.4742], ["Hf", 0.3181, 0.2378, 0.7808], ["O", 0.4083, 0.9563, 0.8164], ["O", 0.6059, 0.0182, 0.8526], ["B", 0.2261, 0.5839, 0.679], ["O", 0.0896, 0.4053, 0.5373], ["B", 0.7033, 0.3715, 0.5647], ["O", 0.4012, 0.013, 0.6774], ["O", 0.4425, 0.0793, 0.5267], ["O", 0.046, 0.2191, 0.8767], ["O", 0.6009, 0.4289, 0.5722], ["B", 0.5233, 0.6645, 0.743], ["O", 0.0243, 0.7546, 0.9494], ["O", 0.3071, 0.2804, 0.9176], ["O", 0.5255, 0.6469, 0.7863], ["O", 0.619, 0.1301, 0.451], ["O", 0.5102, 0.9292, 0.4806], ["O", 0.3585, 0.4098, 0.7862], ["O", 0.2708, 0.2713, 0.7167], ["O", 0.8064, 0.4312, 0.5501], ["B", 0.1975, 0.3621, 0.7013], ["O", 0.8696, 0.0403, 0.6712], ["O", 0.2578, 0.4649, 0.6877], ["O", 0.2789, 0.4777, 0.9472], ["O", 0.4965, 0.5667, 0.7216], ["O", 0.3719, 0.3086, 0.5712], ["O", 0.1469, 0.6887, 0.8554], ["B", 0.1258, 0.6887, 0.9514], ["O", 0.0294, 0.2206, 0.4745], ["O", 0.2497, 0.8859, 0.592], ["B", 0.8031, 0.496, 0.7708], ["Hf", 0.109, 0.8108, 0.5533], ["O", 0.8768, 0.3715, 0.9841], ["Hf", 0.1841, 0.0509, 0.6058], ["O", 0.7871, 0.2856, 0.4805], ["O", 0.4026, 0.5497, 0.6037], ["Hf", 0.5394, 0.0686, 0.7944], ["Hf", 0.4703, 0.5085, 0.657], ["O", 0.1935, 0.7887, 0.4987], ["O", 0.3925, 0.3507, 0.9845], ["Hf", 0.2204, 0.959, 0.8291], ["B", 0.8081, 0.1823, 0.5754], ["O", 0.624, 0.829, 0.7948], ["Hf", 0.6196, 0.8011, 0.5869], ["O", 0.6867, 0.563, 0.875]]}, "structure_after_r2scan": {"lattice_angstrom": [[11.229, 0.0, 0.0], [0.0, 11.229, 0.0], [0.0, 0.0, 32.152]], "sites_fractional": [["Ge", 0.9611, 0.9611, 0.4369], ["Ge", 0.252, 0.2464, 0.4311], ["Ge", 0.017, 0.5224, 0.4303], ["Ge", 0.2203, 0.7499, 0.4426], ["Ge", 0.5333, 0.023, 0.434], ["Ge", 0.7297, 0.2449, 0.4347], ["Ge", 0.5545, 0.5457, 0.4385], ["Ge", 0.7567, 0.7601, 0.4249], ["Ge", 0.3802, 0.121, 0.3911], ["Ge", 0.3816, 0.6369, 0.4017], ["Ge", 0.8687, 0.1223, 0.3952], ["Ge", 0.8787, 0.6265, 0.3863], ["Si", 0.1261, 0.3761, 0.3915], ["Si", 0.1194, 0.8777, 0.3936], ["Si", 0.6295, 0.388, 0.3924], ["Si", 0.63, 0.8875, 0.3875], ["Si", 0.2482, 0.9983, 0.3501], ["Si", 0.2557, 0.505, 0.3524], ["Si", 0.7542, 0.0052, 0.3472], ["Si", 0.7513, 0.4985, 0.3475], ["Ge", 0.9995, 0.2483, 0.3505], ["Ge", 0.0066, 0.7552, 0.3469], ["Ge", 0.5039, 0.2571, 0.3496], ["Ge", 0.4986, 0.7543, 0.3505], ["Ge", 0.1264, 0.1236, 0.3056], ["Ge", 0.3736, 0.3764, 0.3056], ["Ge", 0.1264, 0.6236, 0.3056], ["Ge", 0.3736, 0.8764, 0.3056], ["Ge", 0.6264, 0.1236, 0.3056], ["Ge", 0.8736, 0.3764, 0.3056], ["Ge", 0.6264, 0.6236, 0.3056], ["Ge", 0.8736, 0.8764, 0.3056], ["Ge", 0.0014, 0.9986, 0.261], ["Ge", 0.2486, 0.2514, 0.261], ["Ge", 0.0014, 0.4986, 0.261], ["Ge", 0.2486, 0.7514, 0.261], ["Ge", 0.5014, 0.9986, 0.261], ["Ge", 0.7486, 0.2514, 0.261], ["Ge", 0.5014, 0.4986, 0.261], ["Ge", 0.7486, 0.7514, 0.261], ["Ge", 0.3736, 0.1236, 0.2173], ["Ge", 0.3736, 0.6236, 0.2173], ["Ge", 0.8736, 0.1236, 0.2173], ["Ge", 0.8736, 0.6236, 0.2173], ["Si", 0.1264, 0.3764, 0.2173], ["Si", 0.1264, 0.8764, 0.2173], ["Si", 0.6264, 0.3764, 0.2173], ["Si", 0.6264, 0.8764, 0.2173], ["Si", 0.2486, 0.9986, 0.1746], ["Si", 0.2486, 0.4986, 0.1746], ["Si", 0.7486, 0.9986, 0.1746], ["Si", 0.7486, 0.4986, 0.1746], ["Ge", 0.0014, 0.2514, 0.1746], ["Ge", 0.0014, 0.7514, 0.1746], ["Ge", 0.5014, 0.2514, 0.1746], ["Ge", 0.5014, 0.7514, 0.1746], ["Ge", 0.1264, 0.1236, 0.131], ["Ge", 0.3736, 0.3764, 0.131], ["Ge", 0.1264, 0.6236, 0.131], ["Ge", 0.3736, 0.8764, 0.131], ["Ge", 0.6264, 0.1236, 0.131], ["Ge", 0.8736, 0.3764, 0.131], ["Ge", 0.6264, 0.6236, 0.131], ["Ge", 0.8736, 0.8764, 0.131], ["Ge", 0.0041, 0.9995, 0.0869], ["Ge", 0.2479, 0.2519, 0.0854], ["Ge", 0.0001, 0.5041, 0.0853], ["Ge", 0.2476, 0.7479, 0.0856], ["Ge", 0.5006, 0.9972, 0.0871], ["Ge", 0.7516, 0.2454, 0.0882], ["Ge", 0.5035, 0.4944, 0.0852], ["Ge", 0.7473, 0.7459, 0.0859], ["Ge", 0.3636, 0.109, 0.0435], ["Ge", 0.3704, 0.6146, 0.0417], ["Ge", 0.8734, 0.1199, 0.0441], ["Ge", 0.8648, 0.6188, 0.0391], ["Si", 0.1291, 0.3848, 0.0421], ["Si", 0.1218, 0.8747, 0.0425], ["Si", 0.6304, 0.3622, 0.0439], ["Si", 0.6211, 0.8697, 0.044], ["Si", 0.2658, 0.9661, 0.9988], ["Si", 0.232, 0.5181, 0.996], ["Si", 0.7574, 0.9808, 0.0056], ["Si", 0.7693, 0.4581, 0.001], ["Ge", 0.9865, 0.2682, 0.005], ["Ge", 0.9631, 0.7833, 0.0012], ["Ge", 0.4874, 0.2426, 0.0035], ["Ge", 0.4772, 0.7603, 0.0], ["O", 0.8602, 0.8494, 0.4557], ["O", 0.6788, 0.0597, 0.9729], ["O", 0.7914, 0.8111, 0.583], ["B", 0.1033, 0.7399, 0.813], ["Hf", 0.9662, 0.2206, 0.6894], ["O", 0.4573, 0.4101, 0.9147], ["O", 0.1685, 0.1523, 0.5491], ["O", 0.5395, 0.9684, 0.9264], ["O", 0.2973, 0.1976, 0.6242], ["O", 0.1982, 0.1249, 0.4664], ["B", 0.5406, 0.7695, 0.8089], ["O", 0.2768, 0.8522, 0.8723], ["Hf", 0.5347, 0.9772, 0.6699], ["O", 0.2959, 0.6798, 0.662], ["Hf", 0.3128, 0.219, 0.5218], ["O", 0.1396, 0.6283, 0.9857], ["B", 0.3493, 0.3831, 0.9437], ["O", 0.6916, 0.4677, 0.7453], ["O", 0.5067, 0.1638, 0.9521], ["O", 0.0947, 0.0134, 0.8782], ["O", 0.5759, 0.4618, 0.8223], ["O", 0.5013, 0.3526, 0.7208], ["O", 0.1606, 0.833, 0.7957], ["O", 0.6461, 0.6766, 0.5458], ["O", 0.6303, 0.2237, 0.8853], ["Hf", 0.3196, 0.7622, 0.6016], ["O", 0.7696, 0.1111, 0.6035], ["O", 0.5112, 0.7751, 0.8481], ["Hf", 0.4691, 0.5723, 0.5406], ["O", 0.9688, 0.5001, 0.4813], ["O", 0.7834, 0.0775, 0.8735], ["O", 0.8517, 0.8895, 0.9847], ["O", 0.0032, 0.9648, 0.5851], ["O", 0.4575, 0.8611, 0.6287], ["O", 0.022, 0.1255, 0.7374], ["Hf", 0.6678, 0.3287, 0.6969], ["O", 0.8899, 0.2238, 0.559], ["B", 0.6676, 0.5321, 0.8354], ["O", 0.0239, 0.0141, 0.4862], ["O", 0.2992, 0.5576, 0.5191], ["O", 0.1682, 0.7016, 0.5713], ["O", 0.4099, 0.3592, 0.6407], ["O", 0.7561, 0.5673, 0.8079], ["O", 0.0865, 0.6524, 0.6744], ["O", 0.3422, 0.0851, 0.8839], ["O", 0.0615, 0.1477, 0.647], ["Hf", 0.4977, 0.4752, 0.7678], ["O", 0.2084, 0.7105, 0.9211], ["B", 0.6712, 0.1188, 0.8706], ["O", 0.8802, 0.1605, 0.7933], ["O", 0.056, 0.3747, 0.6954], ["O", 0.8036, 0.268, 0.6543], ["Hf", 0.1277, 0.5753, 0.5225], ["B", 0.2011, 0.7594, 0.8823], ["O", 0.6911, 0.5027, 0.9617], ["B", 0.3527, 0.2979, 0.6081], ["O", 0.6705, 0.1898, 0.7828], ["O", 0.6844, 0.2775, 0.57], ["O", 0.1973, 0.1589, 0.8107], ["Hf", 0.57, 0.5503, 0.9233], ["B", 0.08, 0.1257, 0.4809], ["O", 0.3982, 0.1565, 0.7481], ["B", 0.5757, 0.0597, 0.9502], ["O", 0.0209, 0.0189, 0.8027], ["B", 0.7827, 0.2044, 0.7699], ["B", 0.676, 0.5696, 0.6362], ["O", 0.5122, 0.6945, 0.9505], ["O", 0.4395, 0.7521, 0.5569], ["O", 0.9531, 0.8129, 0.6577], ["Hf", 0.8614, 0.9251, 0.6234], ["O", 0.0215, 0.6652, 0.7936], ["B", 0.9802, 0.0985, 0.7746], ["Hf", 0.1636, 0.155, 0.9176], ["O", 0.5756, 0.9593, 0.5502], ["O", 0.0584, 0.21, 0.9616], ["O", 0.8761, 0.575, 0.7483], ["O", 0.6624, 0.6598, 0.4524], ["O", 0.5241, 0.4981, 0.4881], ["B", 0.7953, 0.149, 0.6431], ["O", 0.677, 0.9179, 0.6383], ["Hf", 0.3935, 0.2122, 0.6849], ["B", 0.004, 0.7386, 0.6857], ["O", 0.1332, 0.6168, 0.4528], ["O", 0.5372, 0.8025, 0.7202], ["O", 0.7841, 0.5835, 0.6194], ["Hf", 0.9503, 0.104, 0.8562], ["Hf", 0.45, 0.2335, 0.8867], ["O", 0.5735, 0.172, 0.6747], ["O", 0.435, 0.2367, 0.8224], ["B", 0.581, 0.8854, 0.7487], ["O", 0.5841, 0.6516, 0.6334], ["O", 0.5837, 0.9971, 0.7349], ["Hf", 0.8106, 0.6385, 0.5603], ["O", 0.971, 0.7052, 0.5361], ["B", 0.5053, 0.0004, 0.519], ["O", 0.8091, 0.257, 0.7327], ["B", 0.9602, 0.6625, 0.7572], ["Hf", 0.9296, 0.3476, 0.5159], ["Hf", 0.4447, 0.931, 0.8754], ["O", 0.2158, 0.0281, 0.958], ["O", 0.3656, 0.8676, 0.986], ["O", 0.636, 0.4688, 0.659], ["O", 0.9763, 0.7468, 0.7269], ["O", 0.3264, 0.3201, 0.4716], ["Hf", 0.2941, 0.2669, 0.7796], ["O", 0.3898, 0.9775, 0.8128], ["O", 0.5804, 0.0479, 0.8506], ["B", 0.1996, 0.6132, 0.6737], ["O", 0.0666, 0.4326, 0.5478], ["B", 0.6819, 0.3987, 0.5614], ["O", 0.3742, 0.0408, 0.6764], ["O", 0.4311, 0.0961, 0.5247], ["O", 0.0322, 0.2326, 0.8796], ["O", 0.5813, 0.4577, 0.5709], ["B", 0.5016, 0.6955, 0.7366], ["O", 0.0198, 0.7607, 0.9495], ["O", 0.2965, 0.2822, 0.9208], ["O", 0.5052, 0.678, 0.78], ["O", 0.6217, 0.1411, 0.4537], ["O", 0.5058, 0.9434, 0.4806], ["O", 0.3373, 0.438, 0.7844], ["O", 0.2464, 0.3039, 0.7149], ["O", 0.786, 0.4555, 0.5468], ["B", 0.1736, 0.3926, 0.698], ["O", 0.8437, 0.0678, 0.6695], ["O", 0.2333, 0.4955, 0.684], ["O", 0.2711, 0.4806, 0.9491], ["O", 0.4696, 0.598, 0.716], ["O", 0.3566, 0.328, 0.5681], ["O", 0.122, 0.7118, 0.8547], ["B", 0.1225, 0.6972, 0.9505], ["O", 0.0238, 0.2305, 0.4817], ["O", 0.2269, 0.9159, 0.5865], ["B", 0.7754, 0.5333, 0.7672], ["Hf", 0.0886, 0.8424, 0.5444], ["O", 0.8742, 0.3702, 0.9855], ["Hf", 0.1566, 0.0764, 0.6019], ["O", 0.7911, 0.3145, 0.4771], ["O", 0.3763, 0.576, 0.5998], ["Hf", 0.516, 0.0963, 0.7914], ["Hf", 0.4441, 0.5363, 0.6522], ["O", 0.1863, 0.807, 0.4935], ["O", 0.3932, 0.3564, 0.9851], ["Hf", 0.2031, 0.9829, 0.827], ["B", 0.7825, 0.2078, 0.5746], ["O", 0.6054, 0.8594, 0.7889], ["Hf", 0.5992, 0.8194, 0.5856], ["O", 0.6688, 0.5758, 0.8746]]}, "definitions": "The barrier for holes is the channel's valence edge less the insulator's, and that for electrons is the insulator's conduction edge less the channel's. By our own rule, the glass's valence edge passes over one filled level for every 20 anions, which in oxides usually puts it 0.2 to 0.7 eV under the highest, and with nitrogen can put it further. Its conduction edge passes over up to as many empty levels that are spread over fewer than ten atoms.", "run_times": ["r²SCAN and HSE06 on the channel's crystal in our DFT code (8 atoms): 227 s on 16 vCPUs (AMD EPYC).", "melt, quench and vibrations of the glass with PET-MAD, 6 runs (110 atoms): 899 to 1,088 s each on 4 vCPUs (Intel Xeon).", "r²SCAN relaxation of the glass in our DFT code, 6 runs (110 atoms): 247 to 1,365 s each on 16 vCPUs (AMD EPYC, Intel Xeon).", "levels of the glass in our DFT code, once with HSE06 and twice with dielectric-dependent PBE0, 6 runs (110 atoms): 320 to 625 s each on 16 vCPUs (AMD EPYC, Intel Xeon).", "melt and quench of the insulator on the channel with PET-MAD, 10 runs (236 atoms): 1,027 to 1,796 s each on 16 vCPUs (AMD EPYC).", "r²SCAN relaxation of the stack in our DFT code, 10 runs (236 atoms): 247 to 826 s each on 16 vCPUs (AMD EPYC, Intel Xeon)."]}